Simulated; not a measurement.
{"formula": "Ca2Ge7O16", "space_group": "P-4b2", "property": "point defect", "of": {"defect": "Li on Ca's site"}, "method": {"name": "r²SCAN supercell at one k-point, searched from several starting structures in PBEsol, corrected for its size, and set against HSE06's band edges", "program": "VASP 6.6.1, with our DFT code for the band edges and the permittivity, and pydefect 0.10.1 for the correction", "known_error": "Twenty-four acceptors' levels were 0.26 eV from measured ones on average, and mostly too deep; formation energies were 0.5 eV off for Schottky and Frenkel pairs, nearly all in halides, and a like calculation of neutral oxygen vacancies was 0.8 eV off."}, "notes": ["Charges from +1 to −1 were calculated, in a supercell of 100 atoms whose images lie 9.3 Å apart. There, at one mean-value k-point, away from Γ, VASP relaxed 19 defect structures with PBEsol, and then, with r²SCAN, the best at each charge that the defect held. A relaxation stops, often at its first step in the second functional, once it is predicted to gain under 4 meV more in the first or 8 meV in the second, and that gain is counted. One that runs out of steps may have up to 50 meV left. The size correction (after Kumagai and Oba) uses a static permittivity of 9.4 to 9.6 by axis.", "This Li has no valence electron left to give once the defect's charge is −1, so at +1 the further holes are on the host's atoms. Only the nearest neighbours are listed, so longer bonds may be left out.", "The remaining notes are on the crystal's structure and ground state.", "The gap in r²SCAN is typically 20 to 30% too narrow, by our tests."], "caution": "Some of these results are doubtful; see the notes after them.", "values": {"stable_charges": null, "transition_levels": null, "formation_energy_with_fermi_level_at_valence_band_top_eV": null, "formation_energy_with_fermi_level_in_mid_gap_eV": null}, "structure": {"cell": {"a": 11.372, "c": 4.651}, "sites": [["Ca", "4g", 0.1648, 0.6648, 0], ["Ge", "2d", 0, 0.5, 0.5], ["Ge", "4g", 0.3664, 0.8664, 0], ["Ge", "8i", 0.0666, 0.1875, 0.4904], ["O", "8i", 0.001, 0.3833, 0.2519], ["O", "8i", 0.0279, 0.2806, 0.7759], ["O", "8i", 0.0678, 0.8598, 0.3387], ["O", "8i", 0.1698, 0.2343, 0.2311]], "relaxed_in": "r²SCAN", "starting_structure": "a measured one from the Crystallography Open Database"}, "ground_state": {"method": "r²SCAN", "program": "our DFT code", "energy_above_hull_meV_per_atom": 2, "magnetic_order": "none"}, "notes_on_the_results": {"notes": ["The band edges are HSE06's, by our DFT code, 5.1 eV apart. Aligned by the mean electrostatic potential, HSE06's valence-band top lies 0.85 eV below r²SCAN's, and its conduction-band bottom 0.35 eV above r²SCAN's, whose gap is 3.86 eV with the supercell's settings. Unless it is said below, a deep level stays put while those edges move, so its depth changes by that edge's shift.", "The defect's levels aren't settled, since at a charge of 0 a run didn't finish or didn't settle.", "The study goes on without counting those runs of the defect, so none of the numbers below is settled. As the Fermi level rises through the gap, the defect's charge goes from +1 to 0, then −1. (+1/0) isn't settled: it comes out 0.34 eV above the valence-band top and 4.72 eV below the conduction-band bottom, but would move towards the trapped hole's level by as much as that one is too deep. The crossing (+1/−1) doesn't depend on that, and lies 0.92 eV above the valence-band top. (0/−1) lies 1.51 eV above the valence-band top and 3.55 eV below the conduction-band bottom: its hole traps itself on a single O (one with 2 Ge neighbours). That comes from the closed shell's own orbital, counted from the band edge, which avoids the self-interaction that spreads such a carrier. This level moves with that edge, so HSE06's shift is no part of its depth. A missing state could only deepen the acceptor level.", "At a charge of −1, it has 6 O at 2.11 to 2.69 Å, where Ca had 6 O at 2.29 to 2.51 Å, and lies 0.3 Å off the site. At a charge of +1, it has 6 O at 2.01 to 2.41 Å, where Ca had 6 O at 2.29 to 2.51 Å (of which 1 O is now 2.87 Å away), and lies 0.6 Å off the site, and one O atom has moved 1.6 Å off its site, and two O have formed a bond of 1.51 Å. At a charge of 0 the defect has the trapped hole. 71% of its orbital is on one O, with 16% on another O nearby. The first O's 2 bonds to Ge, of 1.75 to 1.84 Å, lengthen by between 0.07 and 0.13 Å.", "Formation energy, not settled: 1.05 eV with the Fermi level in mid-gap (1.73 eV at the valence-band top and −1.48 eV at the conduction-band bottom), under the conditions of growth that favour the defect most, with chemical potentials, counted from the elements at 0 K, of −3.12 eV for Li and −6.27 eV for Ca, in equilibrium with O₂ gas at 1000 K and 1 bar, solid GeO₂ from the Materials Project, solid CaGe₂O₅ from the Materials Project and solid Li₄Ge₅O₁₂ from the Materials Project. Where the energy is below zero, the defect would form until it had moved the Fermi level. These energies put the crystal 2 meV per atom above its competing phases of other formulas, which is within the functional's error, so it is taken as level with them, which narrows the chemical potentials' range or fixes them.", "At a charge of 0 the defect can capture an electron from the conduction-band bottom, which frees 3.55 eV. Its luminescence isn't settled, since its levels aren't, so these numbers are only for information. The atoms then move, by 2.6 amu^½ Å in mass-weighted distance, and give 1.34 eV to phonons, so the emission peaks at 2.21 eV. Of that relaxation, 0.34 eV is the correction for the cell's size, mostly for the ions' polarisation beyond it. The motion and its forces are only those within the cell. By the forces that set off that motion, the phonons' mean energy is 60 meV, and so the Huang–Rhys factor is 22. That makes the band 0.67 eV wide at half its height in the cold, and 0.74 eV at 300 K. The two states' parabolas cross 0.91 eV up, which is the classical barrier to capture without light. Any error in HSE06's gap passes into these energies.", "At a charge of 0 at least one starting structure didn't settle, or rearranged the whole cell, and is left out."]}, "run_times": {"this_property": ["Our DFT code, r²SCAN single point (50 atoms, 16 k-points): 20 s on 4 vCPUs (AMD EPYC).", "Our DFT code, HSE06 single point with band energies (50 atoms, 8 k-points, bands at 3 k-points): 2.9 min on 16 vCPUs (AMD EPYC).", "Our DFT code, r²SCAN single point with band energies (50 atoms, 32 k-points, bands at 4 k-points): 15 s on 16 vCPUs (AMD EPYC).", "Our DFT code, r²SCAN DFPT Γ-point phonons, permittivity and Born charges with their ground state (50 atoms, 16 k-points, further k-points of its own for the field's response): 3.5 min on 16 vCPUs (AMD EPYC).", "pydefect, finite-size charge corrections, 30 runs: 2 to 3 s each on 4 vCPUs, summing to 76 s.", "Its runs, timed or not, include those on the perfect crystal, and any on an element, but not those behind its hull of competing phases."]}}